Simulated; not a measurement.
{"formula": "CaCu2O4", "space_group": "Pmna", "property": "band gap under pressure", "method": {"name": "r²SCAN, from cells of slightly less and more volume with the shape and atoms relaxed, at 0 K", "program": "dft", "known_error": "In our tests of r²SCAN on nine mostly stiff crystals without moments, the gap's dE/d ln V was on average 1.0 eV from the measured one and its dE/dP 7 meV per GPa, though a soft crystal's error per GPa can be many times that."}, "notes": ["The remaining notes are on the crystal's structure and ground state.", "In our tests on oxides and fluorides of Cu or Ag that is beyond divalent, the gap in r²SCAN was typically 45 to 65% narrower than HSE06's, which may itself be too wide."], "caution": "Some of these results are doubtful; see the notes after them.", "values": {"gap_slope_with_pressure_meV_per_GPa": -2.6, "gap_slope_with_log_volume_eV": 0.21, "least_direct_gap_slope_with_log_volume_eV": -0.01, "hydrostatic_bulk_modulus_GPa": 82.1}, "structure": {"cell": {"a": 5.255, "b": 3.939, "c": 8.232}, "sites": [["Ca", "2a", 0, 0, 0], ["Cu", "4h", 0, 0.3242, 0.3596], ["O", "4f", 0.2681, 0.5, 0], ["O", "4g", 0.25, 0.0998, 0.25]], "relaxed_in": "r²SCAN", "starting_structure": "a calculated one from the Alexandria database"}, "ground_state": {"method": "r²SCAN", "program": "dft", "energy_above_hull_meV_per_atom": 47, "band_gap_eV": 1.16, "magnetic_order": "none"}, "notes_on_the_results": {"notes": ["With 2% less and more volume (steps of 0.02 in ln V), and the shape and atoms relaxed, the pressure changes by +1.72 and −1.56 GPa, which is a bulk modulus of 82.1 GPa. Each 1% of volume changes a by 0.12%, b by 0.71% and c by 0.17%.", "The r²SCAN gap changes by −4 meV when squeezed and by +4 meV when stretched, so dE/d ln V is 0.21 eV and dE/dP is −2.6 meV per GPa.", "The least direct gap changes by 0 meV when squeezed and by 0 meV when stretched, so its dE/d ln V is −0.01 eV and its dE/dP is 0.1 meV per GPa.", "A slope of under 1 eV in the volume is within the method's error, so even its sign is unsure.", "The remaining notes are on the crystal's structure and ground state.", "The crystal lies 47 meV per atom above another structure of this formula, one from the Materials Project in space group I4_1/a."]}, "run_times": {"this_property": ["r²SCAN relaxation in a fixed cell, 6 runs (14 atoms, 210 k-points): from 7 s (1 step) to 13 s (4 steps) on 16 vCPUs (AMD EPYC), summing to 62 s.", "r²SCAN single point with band energies, 3 runs (14 atoms, 48 k-points, bands at 61 k-points): 15 to 17 s each on 4 vCPUs (AMD EPYC), summing to 47 s.", "Together these used 20 vCPU-minutes."]}}